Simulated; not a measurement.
{"formula": "Ca2InSn3", "space_group": "Cmmm", "property": "orbital make-up of the electronic states", "method": {"name": "r²SCAN, with Löwdin's projections of the states", "program": "our DFT code", "known_error": "In our tests on 61 crystals, our DFT code and VASP agreed within 0.05 eV on a centre and 1 point on a share nine times in ten, but another choice of orbitals often changes a share by 10 to 60% of itself, and typically moves a centre by 0.1 eV, or by 0.3 for an early metal's d and 0.7 for a metal's p."}, "notes": ["Our DFT code projects the states on free atoms' orbitals, made orthogonal by Löwdin's method, and our own script averages over energy, so counts and shares are approximate.", "A shell's centre is the mean energy of the middle 80% of its filled states, over all its element's atoms, and its marks are the means around their 10% and 90% points. Its count includes its share of the bonds, so a formally empty shell has one too.", "Energies are from the Fermi level, and states are counted down to −17 eV. A shell may have gaps between its marks, so its centre is a mean and needn't be a level. Weight in a distant band can pull a mark far out, and the centre too.", "Densities of states are of both spins, and are converged to about 5%, except beside narrow peaks and in dips. Those at the Fermi level are averaged over about 0.1 eV, so beside a steep edge they take in its tail.", "The rest of the states lies in shells that aren't named, such as most elements' outer s, or in no orbital, as between the atoms. Most metals' empty p shells aren't projected on, so their neighbours' counts and shares take in part of that weight.", "The empty d shell of Ca is projected on for the shares, and not for the counts.", "The d shell of Ca is wide enough to take in part of the neighbours' states, so its weight at the Fermi level can be too high.", "These states are calculated without spin–orbit coupling, which would split In 5p and Sn 5p."], "structure": {"cell": {"a": 4.702, "b": 14.692, "c": 4.68}, "sites": [["Ca", "4i", 0, 0.3455, 0], ["In", "2a", 0, 0, 0], ["Sn", "2c", 0.5, 0, 0.5], ["Sn", "4j", 0, 0.1757, 0.5]], "relaxed_in": "r²SCAN", "starting_structure": "a calculated one, made by putting other elements into a structure from the Materials Project or the Crystallography Open Database and relaxing it with the learned potential PET-OMat"}, "values": {"filled_shells": {"In 5s": {"electrons_per_atom": 1.5, "centre_eV": -4.84, "lower_mark_eV": -8.1, "upper_mark_eV": -1.0}, "In 5p": {"electrons_per_atom": 2.0, "centre_eV": -3.22, "lower_mark_eV": -8.2, "upper_mark_eV": -0.7}, "Sn 5s": {"electrons_per_atom": 1.6, "centre_eV": -6.97, "lower_mark_eV": -9.1, "upper_mark_eV": -2.8}, "Sn 5p": {"electrons_per_atom": 3.0, "centre_eV": -2.3, "lower_mark_eV": -6.1, "upper_mark_eV": -0.6}}, "states_at_the_fermi_level_per_eV_per_atom": 0.44, "mean_states_per_eV_per_atom_in_ranges_from_the_fermi_level": {"−1.5 to 0 eV": 0.51, "−0.3 to 0 eV": 0.39, "0 to 0.3 eV": 0.42, "0 to 1.5 eV": 0.46}, "shares_at_the_fermi_level_percent": {"Sn 5p": 49, "Ca 3d": 24, "In 5p": 11, "Sn 5s": 7, "In 5s": 5, "the rest": 4}, "states_at_the_fermi_level_per_eV_per_atom_of_its_element": {"Ca 3d": 0.31, "In 5s": 0.13, "In 5p": 0.28, "Sn 5s": 0.065, "Sn 5p": 0.42}}, "ground_state": {"method": "r²SCAN", "program": "our DFT code", "energy_above_hull_meV_per_atom": 82, "magnetic_order": "none"}, "notes_on_the_results": {"notes": ["Within 1.5 eV of the Fermi level the density of states, per eV and atom and averaged over about 0.1 eV, is highest (0.65) at the upper end of that range. Within 1.5 eV of the Fermi level it is lowest (0.32) at +0.40 eV."]}, "run_times": {"this_property": ["Our DFT code, r²SCAN single point with density of states, 2 runs (6 atoms, 8×8×8 k-mesh, 3,150-point k-mesh for the density of states): 22 to 29 s each on 16 vCPUs (AMD EPYC).", "Of these, the runs added for the analysis of the shells (methods run: r²SCAN) used 5.9 vCPU-minutes.", "Of these, the runs added for the analysis of the Fermi level (methods run: r²SCAN) used 7.7 vCPU-minutes.", "A calculation may also rest on runs that weren't added for it."]}}